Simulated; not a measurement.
{"formula": "LaCu4GeP2", "space_group": "P4/nmm", "property": "vacancy", "of": {"defect": "La vacancy", "charge": 0}, "method": {"name": "r²SCAN supercell, relaxed in a fixed cell", "program": "dft", "known_error": "In 25 pure metals the vacancy's energy was 0.3 eV from the measured one on average and up to 1.1 eV off; no alloy or metallic compound was checked, and of magnetic compounds only two oxides, whose O vacancies were 0.3 and 0.9 eV too high."}, "notes": ["It is in a supercell of 64 atoms that repeats every 11.1 Å.", "In the compound the chemical potential of La is at most its element's, and wherever it is lower, the vacancy costs less by as much."], "caution": "Some of these results are doubtful; see the notes after them.", "values": {"formation_energy_with_its_atom_put_in_its_element_eV": 3.56, "the_same_with_no_atom_moved_eV": 3.85, "element_as": "double hcp La (space group P6_3/mmc)", "change_of_net_moment_muB": 0.0}, "structure": {"origin_choice": 2, "cell": {"a": 5.781, "c": 7.553}, "sites": [["La", "2c", 0.25, 0.25, 0.0118], ["Cu", "8j", 0.014, 0.014, 0.6792], ["Ge", "2c", 0.25, 0.25, 0.4794], ["P", "4f", 0.75, 0.25, 0.1544]], "relaxed_in": "r²SCAN", "starting_structure": "a calculated one, made by putting other elements into a structure from the Materials Project or the Crystallography Open Database and relaxing it with the learned potential PET-OMat"}, "ground_state": {"method": "r²SCAN", "program": "dft", "energy_above_hull_meV_per_atom": 57, "magnetic_order": "none"}, "notes_on_the_results": {"notes": ["The energy with no atom moved is rough, since it adds the gain by relaxing as found on the relaxation's coarser k-points.", "Relaxing moves the nearest atoms: 8 P by 0.01 Å inwards; 8 Cu by 0.07 to 0.22 Å inwards; 1 Ge by 0.23 Å outwards.", "The final run's finer k-points lowered the vacancy's energy by 0.14 eV, which is included. A learned potential (PET-OMat) gave DFT its first guess, and found no other low minimum by pushing the atoms around this vacancy."]}, "run_times": {"this_property": ["The learned potential PET-OMat, relaxations of a supercell with a vacancy (63 atoms, 1 defect position): 26 s on 16 vCPUs (Intel Xeon).", "r²SCAN relaxation in a fixed cell, 2 runs (16 k-points, 5 steps): 59 s (63 atoms) and 83 s (64 atoms) on 16 vCPUs (Intel Xeon).", "r²SCAN single point, 6 runs: from 19 s (16 atoms, 576 k-points) to 2.7 min (63 atoms, 144 k-points) on 16 vCPUs (Intel Xeon), summing to 8.0 min.", "r²SCAN single point (16 atoms, 64 k-points): 19 s on 4 vCPUs (Intel Xeon).", "Together these used 2.9 vCPU-hours.", "Its runs, timed or not, include those on the perfect crystal, but not any shared ones behind its element's energy."]}}